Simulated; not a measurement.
{"fragment": "Co(CO)3(NO)", "formula": "CoC3NO4", "covered_by": "H*, 4 in the cell, or 4.4 a nm²", "face": "CoAl(110)", "about": "Part of a network of reactions for the thermal atomic layer deposition of CoAl on itself. The slab was cut from the crystal at rev-vdW-DF2's lattice (a = 2.839 Å), and is 6.2 Å thick, with its lowest 50% of atoms held and Al and Co outermost. It's the face that NiAl and RhAl have lowest in rev-vdW-DF2, and its surface energy is 5% above that of CoAl's own lowest, (210), at the middle of the film's range of chemical potentials. In rev-vdW-DF2's tests of this slab with Cl, CO and an adatom, a finer k-mesh than the energies' moved an energy of adsorption by up to 0.02 eV (0.8%), a wider cell (where the site was the same) by 0.006 eV (0.3%), and more held layers by 0.04 eV (1.9%), where the percentages are of those energies' mean size. The clean slab has no moment in rev-vdW-DF2, but r²SCAN+rVV10 has a magnetic state that is 41 meV an atom lower, which isn't used.", "method": "Plane-wave PAW DFT in our DFT code. rev-vdW-DF2 made the structures and vibrations, from starts that learned potentials proposed, and r²SCAN+rVV10, optB88-vdW and RPBE are single points on those structures. optB88-vdW is close kin to rev-vdW-DF2, so their agreement shows little. RPBE has no dispersion, so it binds large fragments too weakly, to the slab and to each other. A star marks what is adsorbed. Energies are electronic, with no zero-point energy unless they say so. PET-MAD ran with D3 dispersion. The slab is Al32Co32, with its lowest 32 atoms held, in a cell of 0.91 nm² by 25 Å, with a dipole correction. Its k-mesh is 2×2 shifted for structures and 3×3 shifted for energies, which are extrapolated from a Gaussian smearing of 0.2 eV. Each energy had a search for lower electronic states. rev-vdW-DF2's also tested for a magnet, and the other methods have spin only where it found one. In a bond or a structure the slab's atoms are marked (s) and the layer's (l), and z is from the slab's highest atom under the layer alone. Atoms count as bonded within 1.22 times the sum of their covalent radii plus 0.1 Å, and hollows of different stacking aren't told apart. Wavenumbers are with the slab held still, so by the reduced mass the stretch of a bond to one of its atoms is too low, by up to about half where that atom is much the lighter. The layer is held still too, so the stretch of a heavy atom's bond to one of its light atoms can be several times too low. The layer's copies are spectators, and whatever the equation names is added to them. Every structure has that same count, which stay whole on the slab but are arranged anew, and its energy is taken against the layer alone, as its own search arranged it, which needn't be the lowest way. What is added can squeeze the spectators into the rest of a small cell, which can cost more than on a wide face at this coverage. Only a metal atom that is added, bare or in a complex, may bond to spectators, and not if one of its ligands is their like. Any other bond to one counts as another species, and so as another step. Whether such a layer would form, or last at a process's temperature, isn't tested here.", "the_layer_alone_in_rev-vdW-DF2": {"copies_by_their_bonds": {"H to 2 Co": 4}}, "known_errors": ["Against 9 binding energies of H, O and small molecules on Ru, Rh and Ir, derived from measurements, the mean absolute error was 0.33 eV (29% of the mean size) in rev-vdW-DF2, 0.49 (43%) in r²SCAN+rVV10, 0.33 (29%) in optB88-vdW and 0.29 (25%) in RPBE. In rev-vdW-DF2, all of them were too strong. RPBE's error is mostly that of NH₃ and two alkanes, which it binds too weakly or not at all. In rev-vdW-DF2, 7 differences between them of over 0.2 eV (0.61 on average) were 25% off, and 100% had the right sign. So rev-vdW-DF2 missed our pass mark (0.2 eV and 25%, with differences under 50% off and 85% right in sign). Trends between faces are barely tested. No measured case had a halogen, a precursor or a large ligand, or was on Mo or a compound.", "In all 26 whole reactions that were checked against tabulated enthalpies (of metal halides, carbonyls and RuO₄), all four methods put the way from the gaseous precursor to the film too far uphill, by a mean 1.6 to 1.9 eV a molecule (47% to 57% of the mean size). Their spread doesn't show this error, and how it's shared among the steps is unknown.", "That check is of clean faces. Among spectators only two values were checked, water's binding among O on Ru and CO's barrier to burning among O on Rh (with 0.44 of a layer, against the measured 0.5), and the mean absolute error was 0.18 eV (20% of the mean size) in rev-vdW-DF2, 0.33 (37%) in r²SCAN+rVV10, 0.18 (21%) in optB88-vdW and 0.27 (30%) in RPBE. These are too few for a pass.", "A lower arrangement may exist. A fragment that is no step's reactant has seldom had such a start.", "Of 161 random states and tops on covered faces, a search twice as long from another seed found one lower by over 0.1 eV for 29 (18%), by 1.12 eV at most, and only a higher one for 25. It found one for 1 of the 2 that had none.", "In 14 random cases with no spin in the narrower cells, VASP's r²SCAN+rVV10 gave the saddles' heights over their two ends within 0.008 eV of this program's on average (1.0% of their mean size), and 0.04 eV at worst."], "search": "The learned potential PET-MAD relaxed 56 starts, and then 32 changes to the lowest. The starts brought the free molecule down onto the layer or into a hole in it, or took its poses from the clean face, so a lower form may lie behind a barrier. Another learned potential relaxed the lowest again. DFT relaxed 6 of the proposed structures.", "reaction": "Co(CO)3(NO)(g) → Co(CO)3(NO)*", "its_energy_eV": {"covered": {"rev-vdW-DF2": -2.83, "r²SCAN+rVV10": -3.42, "optB88-vdW": -2.91, "RPBE": -1.11, "range": "2.31 eV, 90% of their mean size (0.59 eV without RPBE)", "signs": "agree"}, "clean": {"rev-vdW-DF2": -2.85, "r²SCAN+rVV10": -3.2, "optB88-vdW": -2.87, "RPBE": -1.1}}, "rise_from_the_clean_face_eV": {"rev-vdW-DF2": 0.02, "r²SCAN+rVV10": -0.22, "optB88-vdW": -0.04, "RPBE": -0.01, "range": "0.24 eV, of values near zero (0.24 eV without RPBE)", "signs": "too near zero to tell"}, "entrance": "PET-MAD pressed the molecule through the layer onto the slab and lifted it off in several ways, and DFT relaxed only the highest point of the lowest one or two, with the height of its centre held and springs that keep its bonds from stretching far, which can raise it. A point whose layer then moved by over 0.8 Å is passed over, so the easiest way in may be lower. It lay 3.8 Å from the slab, and at -0.32 eV against the free molecule in rev-vdW-DF2. So no clear barrier over the gas was seen, but the potential may hide one further in.", "in_rev-vdW-DF2": {"bonded": "Co to 1 Al and 1 Co; C to 1 Co; N to 2 Al and 1 Co; O to 1 Al and 1 Co", "bonded_on_the_clean_face": "Co to 2 Al and 2 Co; C to 1 Co; N to 1 Al and 1 Co; O to 1 Al and 1 Co", "bonds_to_the_slab_Å": {"Co1–Co(s)": [2.45], "Co1–Al(s)": [2.73], "C2–Co(s)": [1.81], "N8–Al(s)": [1.84, 2.38], "N8–Co(s)": [1.87], "O9–Al(s)": [1.82], "O9–Co(s)": [2.12]}, "own_bonds_Å": {"Co1–C2": 2.16, "C2–O3": 1.18, "Co1–C4": 1.76, "C4–O5": 1.16, "Co1–C6": 1.76, "C6–O7": 1.15, "Co1–N8": 1.87, "N8–O9": 1.54}, "bader_charge_e": -2.08, "bader_charges_e": {"Co1": 0.55, "C2": 0.71, "O3": -1.11, "C4": 0.83, "O5": -1.1, "C6": 1.0, "O7": -1.09, "N8": -0.96, "O9": -0.9}, "work_function_eV": {"the_layer_alone": 4.97, "with_it": 5.53}, "wavenumbers_cm-1": "37 47 58 72 88 100 127 163 178 240 306 339 391 405 410 444 465 491 502 525 549 576 586 735 1806 1970 2047", "to_the_nearest_spectators_Å": ["O9–H(l) 2.73", "C4–H(l) 3.05", "C4–H(l) 3.76"], "structure_Å": "Co1 0.00 0.00 2.04; C2 1.46 1.57 1.78; O3 1.95 2.03 2.76; C4 -1.24 1.02 2.77; O5 -2.02 1.61 3.39; C6 0.58 -0.55 3.62; O7 0.93 -0.94 4.64; N8 0.90 -1.32 1.08; O9 1.29 -2.78 1.38; Al(s) -1.26 1.34 0.03; Co(s) -0.43 -0.94 -0.18; Co(s) 1.20 1.51 -0.01; Al(s) 2.17 -0.78 -0.14; Al(s) 0.24 -3.34 0.00; Co(s) 2.81 -3.23 -0.03; H(l) 3.85 -2.05 0.80; H(l) -3.02 2.58 0.83; H(l) -4.38 0.16 0.87"}, "doubts": ["Some of these results are doubtful; see the notes after them."], "notes_on_the_results": {"doubts": ["In rev-vdW-DF2 3 of 6 starts of Co(CO)3(NO)* on the clean face didn't stay as they were. The lowest of those became CoN(CO)3* + O*, 1.91 eV below the given state, which may be short-lived."]}, "run_times": ["a search for a fragment's layers with the learned potential PET-MAD (85 atoms): 1,610 s on 16 vCPUs (AMD EPYC).", "anneals by molecular dynamics, and relaxations with a learned potential, and not DFT (68 atoms): 84 s on one shared H100.", "relaxations with a learned potential, and not DFT, 2 runs (68 to 77 atoms): 1 to 3 s each on one shared H100.", "rev-vdW-DF2 relaxation of a slab in our DFT code, 11 runs (68 to 77 atoms): 30 to 423 s each on 16 vCPUs (AMD EPYC, Intel Xeon).", "rev-vdW-DF2 single point on a slab in our DFT code, with a search for lower electronic states, 8 runs (68 to 77 atoms): 14 to 510 s each on 16 vCPUs (AMD EPYC, Intel Xeon).", "a search for a fragment's poses with the learned potential PET-MAD (73 atoms): 1,857 s on 16 vCPUs (AMD EPYC).", "a search for a fragment's poses among spectators with the learned potential PET-MAD (77 atoms): 553 s on 16 vCPUs (Intel Xeon).", "r²SCAN+rVV10 single point on a slab in our DFT code, with a search for lower electronic states, 4 runs (68 to 77 atoms): 82 to 240 s each on 16 vCPUs (AMD EPYC, Intel Xeon).", "optB88-vdW single point on a slab in our DFT code, with a search for lower electronic states, 4 runs (68 to 77 atoms): 26 to 73 s each on 16 vCPUs (AMD EPYC, Intel Xeon).", "RPBE single point on a slab in our DFT code, with a search for lower electronic states, 4 runs (68 to 77 atoms): 21 to 99 s each on 16 vCPUs (AMD EPYC, Intel Xeon).", "rev-vdW-DF2 force constants of an adsorbate by finite differences in our DFT code, 2 runs (77 atoms): 402 to 951 s each on 16 vCPUs (Intel Xeon).", "rev-vdW-DF2 relaxation with a molecule's height held in our DFT code, with the learned potential PET-MAD choosing the steps, 2 runs (77 atoms): 160 to 684 s each on 16 vCPUs (AMD EPYC, Intel Xeon)."]}